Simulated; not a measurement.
{"formula": "La4Ni2Ag5", "space_group": "P2/m", "property": "optical response and colour of a metal", "method": {"name": "r²SCAN", "program": "dft", "known_error": "In our tests on 21 metals, its reflectance near 633 nm missed the measured one by 4 percentage points in the median, but by 19 to 28 in copper, TiN and AuAl₂, and in an earlier test by 38 in VN."}, "notes": ["The spectrum is that of independent particles, without local fields or spin–orbit coupling. The free electrons' damping isn't calculated, but taken as 0.1 eV. The transitions between bands are smeared by 0.1 eV, and their lifetimes, which would smooth peaks and dips, are left out.", "A reflectance is a flat surface's at normal incidence, and the colour is that of its mirror reflection in daylight. They and ε are means over polarisations. The film is free-standing and has that mean ε, and the sunlight is AM1.5G. The sphere is far smaller than the wavelength, and a value for a range is a mean over photon energy.", "r²SCAN puts the filled d bands of Ag too high, so any transitions from them begin too low, in a true metal by some tenths of an eV. r²SCAN misplaces the f levels of La, so the transitions from or to them are unreliable.", "The lowest plasmon is taken as the first energy at which ε₁ rises through zero with an ε₂ under 2, or under 5 if that zero is sharp. The strongest peak of energy loss can lie far higher. Over 8 eV ε₁ often grazes zero, so the plasmon can be many eV wide, and another zero could have counted. Its energy hasn't been tested against measurement."], "structure": {"cell": {"a": 7.419, "b": 4.004, "c": 8.841, "beta": 92.84}, "sites": [["La", "2m", 0.2711, 0, 0.5913], ["La", "2m", 0.2988, 0, 0.1533], ["Ni", "2n", 0.4337, 0.5, 0.3698], ["Ag", "1b", 0, 0.5, 0], ["Ag", "2n", 0.0598, 0.5, 0.3411], ["Ag", "2n", 0.3491, 0.5, 0.8715]], "relaxed_in": "r²SCAN", "starting_structure": "a calculated one from the Alexandria database"}, "values": {"unscreened_plasma_energy_of_free_electrons_eV": 3.14, "least_unscreened_plasma_energy_over_polarisations_eV": 2.71, "polarisation_of_plasmon_and_onset": "in the direction in which the crystal conducts best", "lowest_plasmon_eV": 10.37, "interband_onset_eV": null, "reflectance_percent": {"450 nm": 50, "550 nm": 54, "633 nm": 55, "650 nm": 55}, "permittivity_at_633_nm": {"ε1": -4.0, "ε2": 16}, "interband_ε2": {"0.5 eV": 76, "0.75 eV": 43, "1 eV": 34, "1.25 eV": 26, "1.5 eV": 21, "2 eV": 15, "3 eV": 8.9, "5 eV": 4.5}, "plasmonic_quality_−ε1/ε2_at_633_nm": 0.26, "colour_CIELAB": {"L*": 79, "a*": 0, "b*": 4, "C*": 4}, "sunlight_absorbed_by_an_opaque_piece_percent": 40, "daylight_through_a_10_nm_film_percent": 31, "width_of_hyperbolic_range_eV": 0.0, "absorption_of_a_small_sphere_in_water_um2_per_um3": {"400 to 700 nm": 22, "700 to 1350 nm": 6.2}, "mean_interband_ε2_from_800_to_2500_nm": 37}, "ground_state": {"method": "r²SCAN", "program": "dft", "energy_above_hull_meV_per_atom": 48, "magnetic_order": "none"}, "notes_on_the_results": {"notes": ["The free electrons' plasma energy is 3.14 eV (3.5 along b, 3.2 at 16° from c and 2.7 at 19° from a). The plasmon is given for light polarised in the direction in which the crystal conducts best. That polarisation's ε₁ first rises through zero at 2.94 eV, but with an ε₂ of 9.0 that is too damped to count as a plasmon. The lowest zero that is sharp, or has little loss, is the plasmon at 10.37 eV.", "Up to 8 eV, the mean ε₂ of the transitions between bands has a local peak of 5.4 at 5.6 eV. For light polarised in the direction in which the crystal conducts best, the ε₂ of the transitions between bands is already over 1 at 0.3 eV, the lowest energy that is looked at, so no onset is given. A clear window, in which it stays under 1 just above the plasmon, is looked for only where the plasmon lies under 5 eV.", "At 633 nm, by axis, ε is −7.3 + 18i at 34° from c, −4.6 + 14i at 31° from a and −0.21 + 15i along b. Depending on the polarisation, the reflectance runs from 49 to 61%, a contrast of 12 points.", "The absorption of a small sphere of it in water has no strong, clear peak between 0.5 and 5 eV, but rises to 81 μm² per μm³ by 5 eV. The sphere's plasmon needs ε₁ near −3.5 and a small ε₂.", "From 2.95 eV to 3.50 eV, ε₁ is negative for one polarisation and positive for another, and that is the widest of several such stretches. But to count as hyperbolic it has to be larger in size than ε₂ in both, and no such range is 0.05 eV wide. Within that stretch it comes nearest at 3.08 eV, where ε is −3.0 + 8.4i perpendicular to the ab plane and 0.86 + 9.7i along b."]}, "run_times": {"this_property": ["r²SCAN single point with independent-particle optics (11 atoms, 240 k-points, 120-point k-mesh for the optics, 223 bands, k·p interpolation between the k-points): 45 s on 16 vCPUs (AMD EPYC)."]}}